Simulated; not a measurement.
{"formula": "ErP", "space_group": "Fm-3m", "property": "Seebeck coefficient against doping and temperature", "of": {"carriers": "electrons"}, "method": {"name": "Boltzmann equation at a constant relaxation time, on HSE06's bands without spin–orbit coupling, as our own script fitted them to its levels and r²SCAN's", "program": "Our DFT code and BoltzTraP2 26.3.1", "known_error": "In our tests on five undoped semimetals at 300 K, it had the wrong sign in two, and missed the measured coefficients by 8 to 79 μV/K, while it gave another, Fe₂VAl, a false gap of about 1 eV. In later tests with our DFT code on ScAs and WSi₂, whose bands overlap by over 1 eV, it had the right signs, and missed their small coefficients by up to 7 μV/K. Our only test on a doped crystal whose bands overlap by over 0.1 eV in r²SCAN was Cu₃SbSe₄, which is really a semiconductor, and there it missed measured coefficients by up to 370 μV/K. Those tests were with spin–orbit coupling."}, "notes": ["Each mass is that of one parabolic band with as many electrons and the same conductivity or Seebeck coefficient. Those are of the electrons alone, and count the undoped crystal's own among them.", "While one sign of carrier conducts, the coefficient depends on how the relaxation time changes with energy, and not on its length. The second set of values has scattering in proportion to the density of states, which in doped crystals missed measurements by more, nearly always falling short, and sometimes had the wrong sign. Among undoped semimetals it had the measured sign in CoSi, NbP, NbAs, TaAs and ScAs, but on r²SCAN's bands not in Fe₂VAl.", "Doping only moves the Fermi level in the static crystal's bands, which is crude at 10²¹ per cm³. Phonon drag and polarons are left out, and whether the crystal can be so doped or so heated isn't calculated.", "The remaining notes are on the crystal's structure and ground state.", "Er is calculated as trivalent, with its 4f electrons held in the core, so their moment and levels are left out. Its PAW file is pslibrary's, regenerated with an added f projector that was set by agreement with VASP."], "caution": "Some of these results are doubtful; see the notes after them.", "structure": {"cell": {"a": 5.605}, "sites": [["Er", "4a", 0, 0, 0], ["P", "4b", 0.5, 0.5, 0.5]], "relaxed_in": "r²SCAN", "starting_structure": "a calculated one from the Materials Project"}, "values": {"net_doping_per_cm3": [1e+18, 1e+19, 1e+20, 1e+21], "seebeck_coefficient_microvolt_per_K": {"300 K": [-6, -6, -7, -16], "600 K": [-11, -11, -14, -30], "900 K": [-14, -15, -19, -42]}, "seebeck_coefficient_with_scattering_by_density_of_states_microvolt_per_K": {"300 K": [-7, -7, -6, -7], "600 K": [-11, -11, -13, -16], "900 K": [-14, -15, -18, -22]}, "conductivity_over_relaxation_time_1e18_per_ohm_m_s": {"300 K": [66, 67, 69, 120], "600 K": [68, 68, 70, 120], "900 K": [71, 71, 73, 120]}, "undoped_seebeck_coefficient_microvolt_per_K": {"300 K": -6, "600 K": -11, "900 K": -14}, "undoped_seebeck_coefficient_with_scattering_by_density_of_states_microvolt_per_K": {"300 K": -7, "600 K": -11, "900 K": -14}, "undoped_conductivity_over_relaxation_time_1e18_per_ohm_m_s": {"300 K": 66, "600 K": 68, "900 K": 71}, "undoped_carriers_of_each_sign_per_cm3": {"300 K": 2.4e+20, "600 K": 2.5e+20, "900 K": 2.7e+20}, "fermi_level_above_the_conduction_band_bottom_eV": {"300 K": [0.29, 0.3, 0.33, 0.64], "600 K": [0.29, 0.3, 0.33, 0.64], "900 K": [0.29, 0.3, 0.33, 0.63]}, "conductivity_mass_in_electron_masses": {"300 K": [0.17, 0.17, 0.18, 0.24], "600 K": [0.18, 0.18, 0.19, 0.24], "900 K": [0.19, 0.19, 0.19, 0.25]}, "seebeck_mass_in_electron_masses": {"300 K": [0.45, 0.45, 0.45, 0.54], "600 K": [0.46, 0.46, 0.46, 0.55], "900 K": [0.47, 0.47, 0.48, 0.55]}, "highest_power_factor_over_relaxation_time_1e10_W_per_m_K2_s": {"300 K": 2.9, "600 K": 10, "900 K": 21}, "doping_at_that_power_factor_per_cm3": {"300 K": 1e+21, "600 K": 1e+21, "900 K": 1e+21}, "seebeck_coefficient_at_that_power_factor_microvolt_per_K": {"300 K": -16, "600 K": -30, "900 K": -42}, "overlap_of_these_bands_eV": 0.59}, "ground_state": {"method": "r²SCAN", "program": "our DFT code", "energy_above_hull_meV_per_atom": 0, "magnetic_order_without_4f_moments": "none"}, "notes_on_the_results": {"notes": ["The bands are r²SCAN's, corrected by a fit to HSE06's own levels at 64 k-points. Near the edges the fit misses a point that is left out of it by about 1 meV, on average.", "The bands have an overlap of 0.59 eV, against an overlap of 0.71 eV in r²SCAN. A narrow gap or an overlap can change much with the method, and these results with it. The 4f electrons of Er are held in the core. That leaves out their moments, which would scatter the carriers, and their levels, which may lie in the gap and trap them.", "Within 0.3 eV of their bottom, the conduction bands have minima at X (3 valleys). Valleys with a barrier of under 15 meV between them count as one.", "These bands leave out spin–orbit coupling, which our DFT code can't give with the PAW files that we made to hold 4f in the core. It would change the coefficient wherever it splits or moves a band's edge. In VASP's r²SCAN, the bands have an overlap of 0.75 eV with it, and an overlap of 0.69 eV without.", "BoltzTraP2 interpolated the bands from 512 k-points that symmetry leaves distinct, and misses further points in and around the overlap by about 1 meV.", "If the real crystal has a gap, even HSE06 may leave it too narrow or closed, since the structure was relaxed without one, which can move the bonds that set it.", "The undoped crystal's own electrons and holes change the coefficient by 10 μV/K or more up to 10²⁰ per cm³ at 300 K, up to 10²⁰ at 600 K and up to 10²⁰ at 900 K, and the second set's often at heavier doping and lower temperature too. Those values hang on the overlap, and on giving electrons and holes the same relaxation time.", "The undoped values hang on the overlap, and the coefficient above all on the assumption that electrons and holes have the same relaxation time.", "The highest power factor is sought among the dopings of 10¹⁷ to 10²¹ per cm³ that give the coefficient the carriers' own sign, and leave the Fermi level within 0.5 eV of the overlap. At 300, 600 and 900 K it is still rising at one of those limits. At 300, 600 and 900 K its coefficient is under 100 μV/K in size, so the carriers' own conduction of heat would leave a poor thermoelectric."]}, "run_times": {"this_property": ["Our DFT code, r²SCAN single point with band energies, 6 runs (2 atoms, 11×11×11 k-mesh): from 4 s (bands at 21 k-points) to 6 s (bands at 244 k-points) on 4 vCPUs, summing to 33 s.", "Gaussian-process model of a hybrid's correction to the bands, 3 runs: 1 to 2 s each on 4 vCPUs (AMD EPYC), summing to 4 s.", "Our DFT code, HSE06 single point with band energies, 2 runs (2 atoms, 6×6×6 k-mesh, light settings): 59 s (bands at 28 k-points) and 90 s (bands at 20 k-points) on 16 vCPUs.", "BoltzTraP2, band interpolation and Boltzmann transport (2 atoms, 4 bands, 512 irreducible k-points): 39 s on 4 vCPUs (AMD EPYC).", "BoltzTraP2, band interpolation and search for valleys (2 atoms, 4 bands, 512 irreducible k-points): 41 s on 4 vCPUs (AMD EPYC).", "Together these used 48 vCPU-minutes."]}}